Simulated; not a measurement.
{"formula": "Li4VI6F", "space_group": "Cm", "property": "relaxed structure and formation energy", "method": {"name": "r²SCAN+U+rVV10 (U = 1 eV on V)", "program": "our DFT code", "known_error": "On oxides and halides with a U in our tests, it missed measured formation enthalpies by 0.03 eV per atom and volumes by 2% on average. Its competing phases and elements may have used any of our builds. Put on one zero, their energies agreed within 0.13 meV per atom in nine of ten, but about one magnetic run in fifty ended in another state."}, "notes": ["A learned potential took the relaxation's first steps, and DFT finished it. No distortion of lower symmetry was looked for, except any that an order of spins or orbitals brings, so the crystal may be unstable against one.", "The values with spin–orbit coupling rest on a further run, with no atom moved and the spins started along c. All the others leave it out. In our tests on six compounds, our DFT code and VASP differed by 0.01 eV per atom on average in the coupling's effect on the formation energy.", "The hull is built from a list of measured and predicted phases of these elements, in the same method. Most of those were relaxed by a learned potential and then loosely by DFT, which in a few left the potential's cell as it was.", "The energies of the metals with a U, and of O₂, F₂ and Cl₂, each have a shift that is fitted to measured formation enthalpies.", "In our tests on fluorides of Cr and Co, the method favoured the metal's higher valence by about 0.2 eV per metal atom, which bears on the energy above the hull.", "A label such as Li1 counts that element's sites, in the structure's order.", "The formation energy is relative to bcc Li, V's fitted energy, solid I₂ and F₂'s fitted energy.", "Our list of phases has no other structure of this formula, so none was compared.", "Its gap is called direct or indirect in the zone of the magnetic cell, which is twice as large as the crystal's primitive cell and folds its bands.", "In our tests on five chlorides and bromides, the gap in r²SCAN with a U was up to 1.5 eV too narrow. We have tested no fluoride, whose gap may be several eV too narrow.", "With spin–orbit coupling a gap in r²SCAN+U+rVV10 is usually too narrow, so it needn't be nearer the real one than the gap without.", "r²SCAN+U+rVV10 can choose the wrong magnetic order, or give one to a crystal that really has none.", "With a U, an order of the d orbitals can distort a crystal far more than it really does."], "caution": "Some of these results are doubtful; see the notes after them.", "structure": {"cell": {"a": 13.402, "b": 8.089, "c": 7.874, "beta": 124.89}, "sites": [["Li", "2a", 0, 0, 0], ["Li", "2a", 0.1813, 0, 0.9131], ["Li", "4b", 0.2596, 0.1831, 0.3144], ["V", "2a", 0.4362, 0, 0.9144], ["I", "2a", 0.1923, 0, 0.5676], ["I", "2a", 0.6693, 0, 0.2676], ["I", "4b", 0.3767, 0.2485, 0.0899], ["I", "4b", 0.4852, 0.2408, 0.7181], ["F", "2a", 0.1743, 0, 0.1421]], "relaxed_in": "r²SCAN+U+rVV10 (U = 1 eV on V)", "before_relaxation": {"source": "a calculated one, made by putting other elements into a structure from the Materials Project or the Crystallography Open Database and relaxing it with the learned potential PET-OMat", "space_group": "F-43m", "cell": {"a": 11.633}, "sites": [["Li", "16e", 0.3465, 0.3465, 0.3465], ["V", "4a", 0, 0, 0], ["I", "24f", 0.2389, 0, 0], ["F", "4c", 0.25, 0.25, 0.25]]}}, "values": {"formation_energy_eV_per_atom": -1.34, "energy_above_hull_meV_per_atom": 69, "band_gap_eV": 1.04, "gap_is_direct": false, "least_direct_gap_eV": 1.06, "density_g_per_cm3": 4.08, "volume_Å3_per_atom": 29.17, "magnetic_order": "antiferromagnetic", "kind_of_order_is_decided_in_this_method": false, "net_moment_μB_per_formula_unit": 0.0, "formation_energy_with_spin_orbit_eV_per_atom": -1.327, "band_gap_with_spin_orbit_eV": 0.83, "dimensions_of_bonding": 3, "is_polar": true, "nearest_neighbours_Å": {"Li–F": 1.86, "V–I": 2.75}, "neighbours": {"Li1 and Li3": "1 F at 1.89 to 1.93 Å, 1 Li at 2.88 to 2.96 Å and 4 I at 2.77 to 3.01 Å", "Li2": "1 F at 1.86 Å, 5 I (1 at 2.81, 2 at 2.94 and 2 at 3.01 Å) and 1 Li at 2.88 Å [LiFI₅ octahedron, angles 86 to 94°]", "V": "6 I at 2.75 to 2.82 Å [VI₆ octahedron]", "I1 and I4": "3 Li at 2.81 to 3.01 Å and 1 V at 2.79 to 2.82 Å", "I2": "1 V at 2.75 Å and 2 Li at 2.77 Å", "I3": "1 V at 2.80 Å and 3 Li (1 at 2.94, 1 at 2.95 and 1 at 3.01 Å)", "F": "4 Li (1 at 1.86, 2 at 1.89 and 1 at 1.93 Å)"}, "shortest_distances_of_other_pairs_Å": {"Li–V": 3.41}, "lowest_mixture_of_other_formulas": [{"formula": "LiI", "space_group": "Fm-3m", "share_of_atoms": 0.5, "formation_energy_eV_per_atom": -1.365, "structure_is_from": "the Materials Project"}, {"formula": "VI3", "space_group": "P-1", "share_of_atoms": 0.333, "formation_energy_eV_per_atom": -0.585, "structure_is_by_analogy": true}, {"formula": "LiF", "space_group": "Fm-3m", "share_of_atoms": 0.167, "formation_energy_eV_per_atom": -3.187, "structure_is_from": "the Materials Project"}], "energy_above_that_mixture_meV_per_atom": 69}, "notes_on_the_results": {"notes": ["The crystal's relaxation began in space group F-43m with 12 atoms in the primitive cell, and didn't keep that symmetry.", "Through its 4 I and 1 F, Li1 shares a face with 1 Li, edges with 2 V, and corners with 8 Li (Li–F/I–Li 117 to 146°). Through its 5 I and 1 F, Li2 shares faces with 1 Li and 1 V, edges with 2 Li, and corners with 6 Li (Li–I–Li 137 to 148°) and 2 V. Through its 4 I and 1 F, Li3 shares edges with 2 Li and 1 V, and corners with 6 Li (Li–F/I–Li 117 to 148°) and 2 V. Through its 6 I, V shares a face with 1 Li, edges with 4 Li, and corners with 6 Li.", "The magnetic order is undecided, since the lowest states are too close to rank with confidence. The spins lie 7.8 Å or more apart and hardly couple, so they would be paramagnetic at all but the lowest temperatures.", "The gap depends on the order: in r²SCAN+U+rVV10 and on the same k-points, another state, with a net moment of 2.0 μB per formula unit, has a gap that is 0.06 eV narrower.", "Occupations of the d shells' natural orbitals, out of 1 for each spin, with U = 1 eV on V: V, majority 1.00, 0.99, 0.38, 0.35, 0.15 and minority 0.25, 0.24, 0.08, 0.05 × 2.", "The electrons with a U may settle in several states, and this is the lowest that a search found in this cell. The orbitals with a U have less symmetry than the starting structure, and the atoms were free to follow.", "Its band edges weren't searched for again with spin–orbit coupling, so its gap with that may be too wide."]}, "run_times": {"relaxation_and_ground_state": ["Our DFT code, r²SCAN+U+rVV10 single point, 2 runs (12 atoms, 3×3×3 k-mesh, spin-polarised): 73 s to 1.7 min each on 4 vCPUs (Intel Xeon).", "Our DFT code, r²SCAN+U+rVV10 search for the lowest filling of the orbitals, 3 runs (spin-polarised, light settings): from 89 s (24 atoms, 4 k-points) to 11 min (12 atoms, 2×2×2 k-mesh) on 4 vCPUs (Intel Xeon), summing to 18 min.", "Our DFT code, r²SCAN+U+rVV10 single point, 7 runs (12 atoms): from 27 s (48 k-points, light settings) to 61 s (3×3×3 k-mesh, spin-polarised) on 4 vCPUs (Intel Xeon), summing to 5.0 min.", "Our DFT code, r²SCAN+U+rVV10 single point, 14 runs (spin-polarised): from 11 s (24 atoms, 8 k-points, light settings) to 68 s (24 atoms, 64 k-points) on 16 vCPUs, summing to 6.3 min.", "Our DFT code, r²SCAN+U+rVV10 relaxation, 3 runs (12 atoms, 4×4×4 k-mesh, spin-polarised): from 22 s (5 steps) to 2.4 min (16 steps) on 16 vCPUs, summing to 3.8 min.", "Our DFT code, r²SCAN+U+rVV10 single point with band energies, 4 runs (24 atoms, spin-polarised): from 24 s (8 k-points, bands at 12 k-points) to 2.5 min (64 k-points, bands at 95 k-points) on 16 vCPUs (Intel Xeon), summing to 6.9 min.", "Our DFT code, r²SCAN+U+rVV10+SOC single point with band energies (24 atoms, 8 k-points, bands at 12 k-points): 1.9 min on 16 vCPUs (Intel Xeon).", "Together these used 6.8 vCPU-hours."]}}